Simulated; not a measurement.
{"material": "P2₁3 PdGa(100) on Pm-3m Sc₃InN(100)", "family": "joints between two conductors", "design": {"substrate": "Sc3InN", "film": "PdGa", "fit": 1}, "method": "One abrupt interface between two stoichiometric slabs in vacuum, at 0 K, with the film strained to the substrate. Indices are on the axes of each space group's standard setting. Each crystal was relaxed beforehand in r²SCAN+rVV10 in VASP. The learned potential PET-MAD ranked its faces and endings, and with D3 chose the arrangement, and but for magnetic metals and some other magnets set the film's thinning and inner displacements and each slab's far face, which DFT holds as they are. r²SCAN+rVV10 in our DFT code (PAW, 480 eV, dipole correction) relaxed up to 6 Å on each side of the interface, and the same atoms of each slab alone, for up to three pairs of endings. The values are those of the pair with the highest work of separation less the cost of its two cuts, which is the potential's less what the bare slabs gain in DFT.", "check_against_measurements": {"summary": "The works were compared with published values for 30 pairs. The 6 pairs of solid elements, whose values rest on estimated surface energies, were 0.27 J/m² off (root mean square), but the 24 of a metal on a carbide, nitride or boride, mostly measured as liquid drops and then raised by 28% (the median by which the solid metals' calculated surface energies exceed their liquids' measured surface tensions), were 1.3 J/m² too high on average, and their differences hardly beat predicting none (1.15 against 1.26 J/m²). The work functions of 41 faces, nearly all of elements, were 0.31 eV off, and 0.11 eV too low on average. Works between other compounds, and the distance, are unchecked. About a fifth of the library was added after this comparison: most of its magnets, ordered alloys and semimetals, every crystal of over 24 atoms, and those with Pr, Nd or a noble gas.", "properties": {"work of separation": {"bar": "missed, with an error in a change of 1.18 J/m², against a bar of 0.45 and 1.44 for predicting no change", "least_change_taken_as_resolved": "1.45 J/m²"}, "contact potential": {"bar": "missed, with an error in a change of 0.41 eV, against a bar of 0.30 and 0.82 for predicting no change", "least_change_taken_as_resolved": "0.45 eV"}}}, "warnings": ["Nothing tests how far the two crystals would react in time, or whether this interface could be grown. Other faces, endings or oxygen contents can give very different values."], "caution": "Some of these results are doubtful; see the notes after them.", "substrate": {"formula": "Sc3InN", "space_group": "Pm-3m", "lattice_lengths_A": [4.453, 4.453, 4.453], "face": "(100)", "cells_in_the_ending": 1, "outer_planes_before_relaxing": "Sc₂N, ScIn at 2.2 Å", "on_the_relaxed_bare_face": "each element's outermost atom lies at a depth of 0.0 Å for Sc, 0.1 Å for N and 2.3 Å for In", "bare_work_function_eV": 3.39}, "film": {"formula": "PdGa", "space_group": "P2_13", "lattice_lengths_A": [4.889, 4.889, 4.889], "face": "(100)", "cells_in_the_ending": 1, "outer_planes_before_relaxing": "PdGa, PdGa at 1.0 Å, PdGa at 2.5 Å", "on_the_relaxed_bare_face": "each element's outermost atom lies at a depth of 0.0 Å for Ga and 0.0 Å for Pd", "note": "The lattice lengths are the unstrained crystal's, and the bare levels the strained film's.", "bare_work_function_eV": 4.62}, "fit": "4 cells of PdGa(100) on 5 of Sc₃InN(100), with [001] along [012], in 99.1 Å² and 155 atoms; the film is strained by +1.8% and +1.8% in the plane and −1.5% along its normal", "values": {"work_of_separation_J_per_m2": 2.55, "shortest_distance_across_A": 2.26, "contact_potential_eV": 1.23}, "standard_errors": {}, "definitions": {"work_of_separation_J_per_m2": "The energy to part the interface into two relaxed slabs, with the film still strained.", "shortest_distance_across_A": "The shortest distance between an atom of the substrate and one of the film.", "contact_potential_eV": "The film's work function less the substrate's, on the bare faces that join."}, "search": ["the learned potential PET-MAD, with D3's dispersion, relaxed 32 placings of 2 pairs of endings, and has a work of separation of 2.73 J/m² for this one", "Sc₃InN ends, before relaxing and in one cell of its face, in Sc₂N, ScIn at 2.2 Å", "PdGa ends, before relaxing and in one cell of its face, in PdGa, PdGa at 1.0 Å, PdGa at 2.5 Å", "PdGa is chiral, and the search may have laid it in either hand"], "other_endings": ["in the same DFT with Sc₃InN ending in ScIn, Sc₂N at 2.2 Å, which ranks 0.55 J/m² behind: contact potential +0.98 eV and work of separation 1.99 J/m², with a bare work function of 3.64 eV for Sc₃InN and Pd–Sc nearest across (its joined cell's furthest atom, of Ga, moved 0.46 Å)"], "bonding": "shortest distance across 2.26 Å (Pd–N, the film's atom first); contacts within 1.17 times their covalent radii and 0.7 Å of both atoms' shortest: Pd–N 1.0 per nm² at 2.26 Å, Ga–Sc 21.2 per nm² at 2.71–3.41 Å, Pd–Sc 15.1 per nm² at 2.72–3.32 Å", "structure": {"cell_A": [[4.453, 8.906, 0.0], [-8.906, 4.453, 0.0], [0.0, 0.0, 38.4]], "symbols": "Sc In Sc Sc N Sc In Sc Sc N Sc In Sc Sc N Sc In Sc Sc N Sc In Sc Sc N Sc In Sc Sc N Sc In Sc Sc N Sc In Sc Sc N Sc In Sc Sc N Sc In Sc Sc N Sc In Sc Sc N Sc In Sc Sc N Sc In Sc Sc N Sc In Sc Sc N Sc In Sc Sc N Pd Ga Ga Pd Pd Ga Ga Pd Pd Ga Ga Pd Pd Ga Ga Pd Pd Ga Ga Pd Pd Ga Ga Pd Pd Ga Ga Pd Pd Ga Ga Pd Pd Ga Ga Pd Pd Ga Ga Pd Pd Ga Ga Pd Pd Ga Ga Pd Pd Ga Ga Pd Pd Ga Ga Pd Pd Ga Ga Pd Pd Ga Ga Pd Pd Ga Ga Pd Pd Ga Ga Pd Pd Ga Ga Pd Pd Ga Ga Pd", "substrate_atoms": 75, "positions_from_the_learned_potential_A": [[-2.22, 6.68, 7.39], [-4.45, 4.45, 7.48], [-4.45, 6.68, 9.56], [-2.22, 4.45, 9.56], [-2.23, 6.68, 9.57], [-2.22, 6.68, 11.78], [-4.45, 4.45, 11.82], [-4.45, 6.68, 14.01], [-2.23, 4.45, 14.01], [-2.23, 6.68, 14.01], [-2.25, 6.71, 16.28], [-4.44, 4.46, 16.23], [-4.52, 6.65, 18.78], [-2.19, 4.4, 18.52], [-2.27, 6.72, 18.38], [-2.22, 11.13, 7.39], [-4.45, 8.9, 7.48], [-4.45, 11.13, 9.56], [-2.22, 8.9, 9.56], [-2.23, 11.13, 9.57], [-2.22, 11.13, 11.78], [-4.45, 8.9, 11.82], [-4.45, 11.13, 14.01], [-2.23, 8.91, 14.01], [-2.23, 11.13, 14.01], [-2.21, 11.14, 16.21], [-4.47, 8.91, 16.23], [-4.42, 11.13, 18.49], [-2.23, 8.98, 18.68], [-2.22, 11.14, 18.27], [-6.68, 6.68, 7.39], [-4.45, 13.36, 7.48], [0.0, 2.22, 9.56], [-6.68, 4.45, 9.56], [-6.68, 6.68, 9.57], [-6.68, 6.68, 11.78], [-4.45, 13.36, 11.82], [-0.0, 2.23, 14.01], [-6.68, 4.45, 14.01], [-6.68, 6.68, 14.01], [-6.68, 6.64, 16.26], [-4.44, 13.35, 16.24], [0.05, 2.22, 18.74], [-6.66, 4.38, 18.69], [-6.69, 6.62, 18.35], [2.23, 6.68, 7.39], [-0.0, 4.45, 7.48], [0.0, 6.68, 9.56], [-6.68, 8.9, 9.56], [2.23, 6.68, 9.57], [2.23, 6.68, 11.78], [0.0, 4.45, 11.82], [-0.0, 6.68, 14.01], [-6.68, 8.91, 14.01], [2.23, 6.68, 14.01], [2.2, 6.76, 16.24], [-0.0, 4.46, 16.23], [-0.04, 6.74, 18.69], [2.19, 4.5, 18.43], [2.18, 6.74, 18.34], [-2.22, 2.23, 7.39], [-0.0, 8.9, 7.48], [0.0, 11.13, 9.56], [2.23, 8.9, 9.56], [-2.23, 2.22, 9.57], [-2.22, 2.23, 11.78], [0.0, 8.9, 11.82], [-4.45, 2.23, 14.01], [2.23, 8.91, 14.01], [-2.23, 2.23, 14.01], [-2.18, 2.17, 16.24], [-0.01, 8.91, 16.23], [-4.44, 2.29, 18.52], [2.25, 8.93, 18.79], [-2.14, 2.19, 18.31], [-2.02, 11.19, 30.95], [-3.9, 9.41, 31.01], [-4.3, 12.24, 30.36], [2.69, 5.99, 30.16], [-4.48, 8.43, 28.68], [-2.45, 10.22, 28.67], [2.28, 5.08, 27.82], [-4.65, 11.28, 27.75], [-1.94, 11.09, 26.37], [-3.99, 9.25, 26.3], [-4.24, 12.09, 25.41], [2.68, 6.01, 25.36], [-4.49, 8.49, 23.95], [-2.52, 10.22, 23.68], [2.23, 5.18, 22.98], [-4.67, 11.29, 22.78], [-1.99, 11.41, 21.33], [-4.56, 9.14, 20.5], [-4.36, 12.85, 20.64], [2.41, 6.27, 20.61], [-4.25, 6.74, 30.95], [-6.13, 4.96, 31.01], [-6.53, 7.78, 30.36], [0.46, 1.54, 30.16], [-6.71, 3.98, 28.68], [-4.68, 5.76, 28.67], [0.06, 0.62, 27.82], [-6.88, 6.82, 27.75], [-4.17, 6.64, 26.37], [-6.21, 4.79, 26.3], [-6.44, 7.81, 25.52], [0.43, 1.57, 25.42], [-6.73, 3.93, 23.96], [-4.75, 5.72, 23.95], [-0.11, 0.43, 23.29], [-6.9, 6.92, 23.24], [-4.5, 6.8, 21.66], [-6.46, 5.04, 21.56], [-6.84, 7.85, 20.95], [-0.07, 2.03, 21.43], [2.43, 8.96, 30.95], [0.55, 7.19, 31.01], [0.15, 10.01, 30.36], [-1.76, 8.21, 30.16], [-0.03, 6.21, 28.68], [2.0, 7.99, 28.67], [-2.17, 7.3, 27.82], [-0.2, 9.05, 27.75], [2.51, 8.87, 26.37], [0.47, 7.02, 26.3], [0.21, 10.01, 25.47], [-1.78, 8.27, 25.42], [-0.07, 6.1, 23.98], [1.93, 7.98, 23.97], [-2.37, 7.09, 23.32], [-0.22, 9.08, 23.15], [2.27, 8.95, 21.64], [0.24, 7.0, 21.65], [-0.06, 9.42, 20.59], [-2.36, 8.66, 21.43], [0.21, 4.51, 30.95], [-1.67, 2.73, 31.01], [-2.08, 5.56, 30.36], [-3.99, 3.76, 30.16], [-2.25, 1.75, 28.68], [-0.23, 3.54, 28.67], [-4.4, 2.85, 27.82], [-2.43, 4.6, 27.75], [0.28, 4.41, 26.37], [-1.76, 2.57, 26.3], [-2.04, 5.39, 25.42], [-4.02, 3.74, 25.35], [-2.28, 1.78, 23.92], [-0.29, 3.54, 23.71], [-4.5, 2.84, 22.9], [-2.5, 4.55, 22.84], [-0.16, 4.64, 20.43], [-2.47, 2.53, 20.96], [-2.25, 6.15, 20.69], [-4.24, 4.3, 20.41]], "relaxed_positions_A": [[-2.22, 6.68, 7.39], [-4.45, 4.45, 7.48], [-4.45, 6.68, 9.56], [-2.22, 4.45, 9.56], [-2.23, 6.68, 9.57], [-2.22, 6.68, 11.78], [-4.45, 4.45, 11.82], [-4.45, 6.68, 14.01], [-2.23, 4.45, 14.01], [-2.23, 6.68, 14.01], [-2.24, 6.71, 16.28], [-4.44, 4.46, 16.22], [-4.52, 6.67, 18.74], [-2.19, 4.4, 18.5], [-2.27, 6.72, 18.39], [-2.22, 11.13, 7.39], [-4.45, 8.9, 7.48], [-4.45, 11.13, 9.56], [-2.22, 8.9, 9.56], [-2.23, 11.13, 9.57], [-2.22, 11.13, 11.78], [-4.45, 8.9, 11.82], [-4.45, 11.13, 14.01], [-2.23, 8.91, 14.01], [-2.23, 11.13, 14.01], [-2.22, 11.13, 16.21], [-4.46, 8.9, 16.22], [-4.44, 11.13, 18.49], [-2.24, 8.97, 18.69], [-2.24, 11.13, 18.28], [-6.68, 6.68, 7.39], [-4.45, 13.36, 7.48], [0.0, 2.22, 9.56], [-6.68, 4.45, 9.56], [-6.68, 6.68, 9.57], [-6.68, 6.68, 11.78], [-4.45, 13.36, 11.82], [0.0, 2.23, 14.01], [-6.68, 4.45, 14.01], [-6.68, 6.68, 14.01], [-6.68, 6.64, 16.26], [-4.45, 13.36, 16.23], [0.04, 2.19, 18.72], [-6.66, 4.38, 18.68], [-6.7, 6.63, 18.35], [2.23, 6.68, 7.39], [-0.0, 4.45, 7.48], [0.0, 6.68, 9.56], [-6.68, 8.9, 9.56], [2.23, 6.68, 9.57], [2.23, 6.68, 11.78], [0.0, 4.45, 11.82], [0.0, 6.68, 14.01], [-6.68, 8.91, 14.01], [2.23, 6.68, 14.01], [2.2, 6.73, 16.24], [-0.01, 4.46, 16.22], [-0.02, 6.73, 18.65], [2.19, 4.48, 18.46], [2.19, 6.73, 18.33], [-2.22, 2.23, 7.39], [-0.0, 8.9, 7.48], [0.0, 11.13, 9.56], [2.23, 8.9, 9.56], [-2.23, 2.22, 9.57], [-2.22, 2.23, 11.78], [0.0, 8.9, 11.82], [-4.45, 2.23, 14.01], [2.23, 8.91, 14.01], [-2.23, 2.23, 14.01], [-2.19, 2.18, 16.24], [-0.01, 8.91, 16.23], [-4.45, 2.26, 18.51], [2.24, 8.92, 18.77], [-2.17, 2.18, 18.32], [-2.0, 11.17, 30.97], [-3.88, 9.4, 31.02], [-4.28, 12.22, 30.38], [2.71, 5.97, 30.17], [-4.46, 8.42, 28.69], [-2.43, 10.2, 28.68], [2.31, 5.06, 27.84], [-4.63, 11.26, 27.77], [-1.92, 11.08, 26.38], [-3.97, 9.23, 26.31], [-4.24, 12.09, 25.42], [2.69, 6.01, 25.33], [-4.51, 8.47, 23.95], [-2.53, 10.21, 23.71], [2.26, 5.24, 22.92], [-4.61, 11.25, 22.67], [-1.9, 11.37, 21.38], [-4.57, 9.17, 20.54], [-4.35, 12.88, 20.65], [2.38, 6.36, 20.55], [-4.23, 6.72, 30.97], [-6.1, 4.94, 31.02], [-6.51, 7.77, 30.38], [0.48, 1.52, 30.17], [-6.69, 3.96, 28.69], [-4.66, 5.75, 28.68], [0.08, 0.61, 27.84], [-6.86, 6.81, 27.77], [-4.15, 6.62, 26.38], [-6.19, 4.78, 26.31], [-6.42, 7.8, 25.52], [0.44, 1.58, 25.43], [-6.74, 3.9, 23.98], [-4.75, 5.72, 23.94], [-0.1, 0.41, 23.27], [-6.92, 6.88, 23.23], [-4.5, 6.8, 21.63], [-6.41, 4.99, 21.56], [-6.85, 7.82, 20.95], [-0.12, 2.08, 21.45], [2.45, 8.95, 30.97], [0.57, 7.17, 31.02], [0.17, 9.99, 30.38], [-1.74, 8.2, 30.17], [-0.01, 6.19, 28.69], [2.02, 7.97, 28.68], [-2.15, 7.29, 27.84], [-0.18, 9.03, 27.77], [2.53, 8.85, 26.38], [0.49, 7.0, 26.31], [0.23, 10.01, 25.49], [-1.77, 8.29, 25.42], [-0.07, 6.08, 23.98], [1.92, 7.98, 23.94], [-2.37, 7.06, 23.34], [-0.21, 9.13, 23.15], [2.28, 9.01, 21.63], [0.21, 7.03, 21.64], [-0.09, 9.44, 20.6], [-2.37, 8.64, 21.46], [0.23, 4.49, 30.97], [-1.65, 2.72, 31.02], [-2.05, 5.54, 30.38], [-3.97, 3.74, 30.17], [-2.23, 1.74, 28.69], [-0.21, 3.52, 28.68], [-4.37, 2.83, 27.84], [-2.4, 4.58, 27.77], [0.3, 4.4, 26.38], [-1.74, 2.55, 26.31], [-2.01, 5.42, 25.45], [-3.99, 3.76, 25.34], [-2.28, 1.76, 23.96], [-0.28, 3.54, 23.77], [-4.42, 2.9, 22.92], [-2.4, 4.51, 22.78], [-0.13, 4.68, 20.44], [-2.48, 2.53, 20.86], [-2.27, 6.15, 20.66], [-4.24, 4.29, 20.36]], "largest_force_eV_per_A": 0.025}, "notes_on_the_results": {"warnings": ["The joined cell has rearranged, moving an atom of Pd in PdGa by 1.2 Å, and another search could end elsewhere."]}, "run_times": ["structure search with the learned potential PET-MAD and D3 (155 atoms): 462 s on 16 vCPUs (AMD EPYC).", "r²SCAN+rVV10 relaxation of a slab in our DFT code, 5 runs (75 to 155 atoms): 44 to 449 s each on 16 vCPUs (AMD EPYC, Intel Xeon).", "r²SCAN+rVV10 single point of a slab in our DFT code, 2 runs (155 atoms): 192 to 230 s each on 60 vCPUs (AMD EPYC).", "r²SCAN+rVV10 single point of a slab in our DFT code, 3 runs (75 to 80 atoms): 36 to 110 s each on 16 vCPUs (AMD EPYC)."]}